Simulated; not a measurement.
{"formula": "Rb3Lu(AsO4)2", "space_group": "P-3m1", "property": "band gap", "method": {"name": "HSE06, without phonons or spin–orbit coupling, but for the values that name the coupling", "program": "dft", "known_error": "In our tests on crystals other than halides to which it gave 4 to 6 eV, HSE06 missed 14 measured band gaps by 0.4 eV on average, nearly always too narrow, and 28 edges of absorption by as much, either way."}, "values": {"band_gap_eV": 5.64, "gap_type": "indirect", "valence_top_at": "K", "conduction_bottom_at": "Γ", "least_direct_gap_eV": 5.82, "least_direct_gap_at": "Γ", "band_gap_with_spin_orbit_eV": 5.62}, "structure": {"cell": {"a": 5.866, "c": 7.97}, "sites": [["Rb", "1a", 0, 0, 0], ["Rb", "2d", "1/3", "2/3", 0.2805], ["Lu", "1b", 0, 0, 0.5], ["As", "2d", "1/3", "2/3", 0.7359], ["O", "2d", "1/3", "2/3", 0.943], ["O", "6i", 0.1767, 0.8233, 0.6596]], "relaxed_in": "r²SCAN", "starting_structure": "a calculated one, made by putting other elements into a structure from the Materials Project or the Crystallography Open Database and relaxing it with the learned potential PET-OMat"}, "ground_state": {"method": "r²SCAN", "program": "dft", "energy_above_hull_meV_per_atom": 7, "band_gap_eV": 4.5, "magnetic_order": "none"}, "notes_on_the_results": {"notes": ["The gap with spin–orbit coupling is HSE06's, less the 0.02 eV that the coupling takes from the gap in r²SCAN on this structure.", "The remaining notes are on the crystal's structure and ground state.", "The crystal lies 7 meV per atom above another structure of this formula, one built by analogy with a form of K₃LaAs₂O₈, in space group P2_1/m."]}, "run_times": {"this_property": ["HSE06 single point with band energies (14 atoms, 36 k-points, bands at 3 k-points): 14 s on 16 vCPUs (AMD EPYC).", "r²SCAN+SOC single point with band energies (14 atoms, 48 k-points, with a search for the band edges over many further k-points): 7 s on 16 vCPUs (AMD EPYC).", "Together these used 5.6 vCPU-minutes.", "Of these, the runs added for a study of the band edges with spin–orbit coupling (methods run: r²SCAN+SOC) used 1.9 vCPU-minutes.", "A calculation may also rest on runs that weren't added for it."]}}